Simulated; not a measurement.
{"formula": "TbS2", "space_group": "P4/nmm", "property": "electric field gradients and quadrupole couplings", "method": {"name": "r²SCAN", "program": "our DFT code", "known_error": "In our tests on 74 crystals, 83 quadrupole couplings of various elements lay typically 10% from the measured ones, and within 25% four times in five, though small ones can be far off."}, "notes": ["The gradients are for atoms at rest. Vzz is the tensor's principal value of largest size. A coupling is the size of eQVzz/h, for the isotope's tabulated quadrupole moment Q (Stone, IAEA, INDC(NDS)-0833, 2021). A site's number counts its element's sites in the structure's order.", "In our tests on five metals of lanthanides with 4f in the core, each relaxed in both codes, our DFT code's and VASP's gradients at atoms other than the lanthanide and Pt differed by up to a quarter, and small ones and their asymmetries by more.", "Any hyperfine field from the 4f moments of Tb is left out.", "The remaining notes are on the crystal's structure and ground state.", "A real form can lie above another if it is made at high pressure or temperature. DFT can also misrank two forms, as r²SCAN puts rutile above anatase, and hcp Co above bcc.", "Tb is calculated as trivalent, with its 4f electrons held in the core, so their moment and levels are left out. Its PAW file is pslibrary's, regenerated with an added f projector that was set by agreement with VASP."], "caution": "The crystal's structure or ground state is in some doubt; see the notes after the results.", "values": {"sites": {"Tb": {"Vzz_1e21_V_per_m2": null}, "S1": {"Vzz_1e21_V_per_m2": -11.5, "asymmetry": 0.0, "Vzz_axis": "along c", "isotope": "33S", "quadrupole_coupling_size_MHz": 19.2, "highest_NQR_line_MHz": 9.61}, "S2": {"Vzz_1e21_V_per_m2": -3.29, "asymmetry": 0.0, "Vzz_axis": "along c (towards a neighbouring Tb)", "isotope": "33S", "quadrupole_coupling_size_MHz": 5.51, "highest_NQR_line_MHz": 2.76}}}, "structure": {"origin_choice": 2, "cell": {"a": 3.872, "c": 7.958}, "sites": [["Tb", "2c", 0.25, 0.25, 0.2734], ["S", "2a", 0.75, 0.25, 0], ["S", "2c", 0.25, 0.25, 0.6323]], "relaxed_in": "r²SCAN", "starting_structure": "a calculated one from the Materials Project"}, "ground_state": {"method": "r²SCAN", "program": "our DFT code", "energy_above_hull_meV_per_atom": 73, "magnetic_order_without_4f_moments": "none"}, "notes_on_the_results": {"notes": ["In 10²¹ V/m², Vzz comes out as −1.85 (asymmetry 0.00) at Tb. That isn't given as a value, since the 4f electrons are frozen as a round shell, which leaves out their own gradient.", "By Löwdin's projections, S1's p orbital along the axis of Vzz holds 1.62 electrons, and the two across it 1.36 each on average; S2's p orbital along the axis of Vzz holds 1.64 electrons, and the two across it 1.57 each on average. These counts move charge from anions to cations, so they compare only between sites with like neighbours, and to about 0.03 electron. In our tests such counts followed large changes of a gradient, but not always those of about 10%.", "The remaining notes are on the crystal's structure and ground state.", "The crystal lies 73 meV per atom above another structure of this formula, one from the Materials Project in space group P2_1/c."]}, "run_times": {"this_property": ["Our DFT code, r²SCAN single point with electric field gradients (6 atoms, 3,150 k-points): 6 s on 16 vCPUs (AMD EPYC).", "Our DFT code, r²SCAN single point with electric field gradients (6 atoms, 1,568 k-points): 13 s on 4 vCPUs (AMD EPYC).", "Our DFT code, r²SCAN single point (6 atoms, 810 k-points): 10 s on 4 vCPUs (AMD EPYC).", "Together these used 3.1 vCPU-minutes."]}}